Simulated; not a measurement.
{"film": "amorphous In–Ga–Zn oxide (In:Ga:Zn = 5:1:3)", "defect": "one added H", "method": "Plane-wave PAW DFT in VASP 6.6.1, with the potentials In_d, Ga_d_GW, Zn, O and H, at 450 eV, in a periodic amorphous cell of about 72 metal atoms, made self-consistent at the one k-point (¼, ¼, ¼). Each run begins with a rough one in PBEsol, which in a charged cell gives a BRMIX warning, as it starts from neutral atoms. Every run is a single point at a structure that r²SCAN relaxed in our DFT code, in a cell that a learned potential had quenched. A defect's structure is a minimum from a search about one site. It needn't be the lowest there, nor its charge the stable one. The cell has one defect for about 100 O, and a uniform background cancels any charge. Its O are matched to the perfect film's by the least movement, which also names any vacant site, and a distance from the defect is from the nearest of that site and its H. r²SCAN and LAK are meta-GGAs, and HSE06 is a screened hybrid. A quadrupole coupling, as NMR sees it, is C_Q = eQV_zz/h, where V_zz is the largest principal value in size of the electric field gradient at the nucleus, with the atoms at rest and no spin. η is that tensor's asymmetry, from 0 to 1, and near 1 the sign of C_Q means little. Q is 2.85783 for ²H, −25.58 for ¹⁷O, 772 for ¹¹⁵In, 107 for ⁷¹Ga and 122 for ⁶⁷Zn, in mb (Pyykkö, Mol. Phys. 116, 1328, 2018), the last good to 8%. The cores are frozen, so their polarisation is left out. The atoms described are any H, any hydroxyl's O, the nearest metal to any H on metal and, where electrons are trapped, the nearby metal or pair of metals whose spheres gain most s electrons in r²SCAN. Beside an H, those must also match the metals that hold the electrons in our DFT code. If that leaves no O or no metal, the most changed one is added, which is that within 4 Å whose 1s level the defect moves most, up or down. In, Ga and Zn count as bonded to O within 2.65, 2.35 and 2.5 Å, and to H within 2.45, 2.2 and 2.25, and H to O within 1.3.", "film's_making": "The film is modelled by 6 cubic, periodic and stoichiometric cells of 168 atoms, with no surface and no hydrogen of their own. A learned potential cooled each from a melt, at 10 K/ps from 1,900 to 700 K, at no pressure. 2 more of this film's cells were dropped for beginning to crystallise. r²SCAN relaxed the cells to zero pressure, though a cube keeps a shear stress of about 1 GPa, and aged them: it put a vacancy (neutral, and +2) or a proton at each O, or a hydride beside each metal atom, relaxed, undid that and relaxed again, and kept any form that was over 0.04 eV lower with no O–O or metal–metal bond. A wider search can still find lower ones. A sputtered or ALD film isn't made so, and its structure may differ.", "known_errors": "Against PySCF's r²SCAN with all electrons in 11 small molecules, the gradients at In, Ga and Zn were on average 10 to 12% too small with the usual potentials, and 2 to 4% with semicore ones, which free the next s and p shells. With either they were about 4% too small at O, and 3% too large at H. In four cells of amorphous InGaZnO₄, semicore potentials raised In's by 10%, Ga's by 9% and Zn's by 4%. No value here is corrected for that. In five defects' cells with the usual potentials, a cutoff of 600 eV or four k-points moved an element's in r²SCAN by under 1% on average. No larger cell was tried, and no second code has repeated a film.", "lab_check": "Against seven measured couplings of Zn, Ga and O in crystalline oxides and hydroxides, r²SCAN's median miss was 20%, which misses our bar of 15%, LAK's 20% and HSE06's 18%. r²SCAN's were 20 to 26% too small at three Ga, 43% at the one Zn, and up to 17% too large at three O. With semicore potentials, which we tried afterwards, its median miss was 18%. We found none at In or H, or in a film.", "series": "Quadrupole couplings: added H atoms in amorphous In–Ga–Zn oxide (In:Ga:Zn = 5:1:3)", "cell": {"name": "cell 2, site 94", "atoms_with_no_defect": "In40 Ga8 Zn24 O96", "side_Å": 12.97, "film's_density_g/cm³": 6.31}, "charge": "+1", "hydrogen_is": "a hydroxyl", "atoms_within_4_Å_of_the_defect_or_described_below,_by_their_numbers_in_this_cell,_xyz_in_Å": "H 168: 0.00 0.00 0.00; O 94: -0.97 -0.26 0.08; O 114: 1.54 0.47 -0.50; In 4: -0.92 -2.34 0.27; In 6: -1.83 0.96 -1.47; O 137: 1.26 -2.23 0.68; O 165: -0.94 2.71 -0.49; In 29: 2.46 1.07 1.32; In 38: 1.10 2.35 -1.55; In 12: 2.66 -1.25 -0.81; O 141: -0.11 1.16 -2.83; O 81: 1.18 0.30 2.84; O 123: 1.80 2.99 0.47; O 87: -1.09 -2.32 2.47; In 8: 0.89 -1.74 3.01; Zn 71: 0.05 3.38 1.23; O 161: -2.56 -0.82 -2.49; O 103: -1.01 -3.03 -1.87; O 154: 3.70 -0.62 1.01; O 166: -3.80 0.82 -0.41; Zn 62: -2.47 -0.98 2.95", "nuclei": [{"nucleus": "²H of atom 168", "is": "a hydroxyl's H", "neighbours_(and_how_many_O_each_metal_has)": "nearest O at 1.002 and 1.69 Å; its O has In at 2.09 Å (6 O), In at 2.15 Å (6 O)", "C_Q_MHz": {"r²SCAN": 0.19, "LAK": 0.188, "HSE06": 0.19}, "η": {"r²SCAN": 0.12, "LAK": 0.13, "HSE06": 0.12}}, {"nucleus": "¹⁷O of atom 94", "is": "a hydroxyl's O", "neighbours_(and_how_many_O_each_metal_has)": "In at 2.09 Å (6 O), In at 2.15 Å (6 O); H at 1.002 Å", "from_the_defect_Å": 1.0, "in_the_perfect_film": "In at 2.07 Å (6 O), Zn at 2.15 Å (5 O), In at 2.23 Å (6 O), In at 2.34 Å (6 O)", "moved_from_there_Å": 0.96, "in_the_perfect_film_in_r²SCAN": {"C_Q_MHz": 4.04, "η": 0.14}, "C_Q_MHz": {"r²SCAN": 5.32, "LAK": 5.08, "HSE06": 5.54}, "η": {"r²SCAN": 0.6, "LAK": 0.77, "HSE06": 0.55}}, {"nucleus": "⁶⁷Zn of atom 62", "is": "the most changed metal within 4 Å", "neighbours": "O at 1.88, 1.97, 1.98 and 2.17 Å; nearest metal In at 2.90 Å", "from_the_defect_Å": 3.97, "in_the_perfect_film": "O at 1.91, 2.02, 2.09, 2.15 and 2.24 Å; nearest metal In at 2.75 Å", "moved_from_there_Å": 0.45, "in_the_perfect_film_in_r²SCAN": {"C_Q_MHz": 20.5, "η": 0.66}, "C_Q_MHz": {"r²SCAN": 46.2, "LAK": 47.0, "HSE06": 46.4}, "η": {"r²SCAN": 0.45, "LAK": 0.44, "HSE06": 0.48}}], "other_atoms_within_4_Å": {"columns": "the atom (and its neighbours), its distance from the defect in Å, C_Q in MHz in the perfect film in r²SCAN, the same here in r²SCAN, LAK and HSE06, and η here in r²SCAN", "rows": ["O 114 (In3) 1.69 4.09 2.96 2.73 3.19 0.70", "In 4 (6 O) 2.53 -280 -222 -220 -232 0.50", "In 6 (6 O) 2.53 207 -76 -76 -82 0.80", "O 137 (In4) 2.65 2.86 3.01 2.88 3.14 0.56", "O 165 (In3Zn) 2.91 -2.67 2.72 2.43 2.89 0.70", "In 29 (6 O, was 5 O) 2.98 -177 149 148 157 0.93", "In 38 (6 O) 3.02 -139 -138 -135 -146 0.58", "In 12 (6 O) 3.05 -211 -207 -204 -219 0.57", "O 141 (In3) 3.06 6.46 6.32 5.79 6.65 0.50", "O 81 (In3) 3.09 6.34 6.32 5.83 6.64 0.46", "O 123 (In3Zn) 3.52 2.04 2.16 2.04 2.23 0.56", "O 87 (In3Zn) 3.56 2.78 2.67 2.52 2.81 0.14", "In 8 (5 O) 3.58 279 238 236 252 0.44", "Zn 71 (4 O) 3.60 -22.6 -22.8 -22.9 -24.2 0.86", "O 161 (In2Zn2) 3.66 2.52 2.34 2.16 2.51 0.46", "O 103 (In3Zn) 3.70 -1.43 -1.25 -1.15 -1.31 0.75", "O 154 (In2Ga) 3.88 -4.55 -4.38 -4.14 4.62 0.99", "O 166 (In3Zn) 3.91 0.78 -1.30 1.19 -1.40 0.83"]}, "run_times": ["r²SCAN ground state, with core levels and field gradients, in VASP, 2 runs (168 to 169 atoms): 589 to 593 s each on 16 vCPUs (Intel Xeon).", "LAK ground state, with core levels and field gradients, in VASP (169 atoms): 585 s on 16 vCPUs (Intel Xeon).", "HSE06 ground state, with core levels and field gradients, in VASP (169 atoms): 2,695 s on 16 vCPUs (AMD EPYC)."]}